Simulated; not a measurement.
{"material": "an amorphous solid of 62.5% Al₂O₃, 37.5% P₂O₅ by moles", "nominal_atomic_percent": {"Al": 21.74, "O": 65.22, "P": 13.04}, "how_its_cells_were_made": "The learned potential PET-MAD-S 1.6 cooled 6 melts of about 100 atoms (starting temperature 3800 to 4000 K) at 83 to 89 K/ps, with its pressure corrected to DFT's, to 45% of their starting temperature, and then to 300 K in a few ps. VASP, in r²SCAN+rVV10 without spin, then relaxed each glass's atoms and volume at 0 K. Springs kept the hot anions from pairing. So fast a quench leaves more disorder than a real glass has, and the composition may really crystallise or unmix.", "cell": "Number 1 of 6. One cell's values scatter about the glass's.", "atoms_in_the_cell": {"Al": 21, "O": 64, "P": 13}, "structure": {"method": "A learned potential's quench, last relaxed in r²SCAN+rVV10 by our DFT code.", "cubic_cell_side_angstrom": 10.899, "positions_angstrom": {"Al": [[8.49, 0.45, 2.74], [8.92, 9.65, 4.58], [7.33, 8.07, 7.1], [10.85, 2.64, 9.58], [10.42, 1.75, 5.18], [1.68, 8.75, 10.01], [3.41, 7.42, 1.02], [2.43, 3.38, 8.17], [7.72, 5.69, 3.81], [9.03, 4.54, 10.8], [2.65, 5.28, 5.81], [0.92, 7.12, 7.19], [0.06, 3.53, 1.82], [0.91, 8.64, 4.13], [9.91, 9.61, 0.55], [6.03, 1.3, 8.99], [3.37, 6.15, 9.01], [5.88, 9.7, 4.07], [2.68, 2.14, 5.3], [4.31, 3.55, 10.67], [1.78, 9.63, 7.06]], "O": [[7.79, 3.67, 0.77], [2.74, 7.29, 10.27], [9.38, 0.57, 4.33], [8.52, 0.07, 7.74], [9.43, 4.71, 6.74], [8.89, 4.84, 9.12], [9.41, 9.91, 9.76], [1.39, 8.43, 8.31], [8.27, 8.77, 5.87], [4.02, 1.28, 6.01], [5.3, 2.37, 10.04], [7.36, 1.77, 2.41], [3.35, 2.92, 1.14], [9.38, 6.01, 0.82], [9.45, 3.11, 2.57], [5.14, 7.39, 0.78], [8.57, 8.41, 0.86], [7.15, 2.14, 7.83], [5.28, 4.92, 0.38], [3.15, 9.04, 1.52], [7.15, 0.19, 9.84], [7.89, 6.47, 7.58], [4.09, 6.22, 5.4], [7.6, 6.76, 2.43], [10.35, 6.63, 8.08], [2.46, 6.15, 7.47], [0.87, 1.25, 10.12], [2.56, 10.33, 9.78], [9.29, 2.06, 9.06], [2.83, 0.55, 1.78], [3.45, 9.83, 6.64], [3.33, 4.39, 9.38], [3.0, 6.01, 1.93], [0.52, 8.84, 0.34], [1.46, 7.14, 3.46], [0.62, 5.74, 5.84], [5.31, 8.04, 4.18], [2.87, 1.74, 8.72], [0.76, 3.56, 8.41], [2.17, 9.85, 3.66], [9.37, 5.7, 4.47], [9.52, 0.09, 1.46], [3.28, 2.26, 3.6], [7.5, 10.02, 3.47], [9.35, 2.04, 6.55], [1.09, 8.47, 5.91], [5.14, 6.46, 9.32], [2.35, 4.88, 4.08], [10.64, 3.56, 4.89], [5.71, 10.4, 5.66], [1.18, 2.3, 2.23], [10.2, 8.92, 3.74], [7.22, 6.48, 10.8], [5.15, 0.19, 7.97], [6.54, 6.04, 5.01], [7.28, 4.12, 3.2], [0.71, 5.08, 2.25], [2.78, 3.6, 6.4], [4.59, 10.38, 3.09], [5.67, 7.68, 6.65], [7.39, 8.93, 8.62], [1.14, 0.17, 7.86], [10.5, 3.61, 0.12], [1.17, 1.34, 5.32]], "P": [[1.88, 0.64, 9.14], [8.1, 10.18, 9.08], [5.65, 6.29, 10.75], [1.87, 5.77, 2.94], [4.58, 10.88, 6.58], [8.24, 6.99, 1.08], [8.58, 1.67, 7.78], [3.19, 10.13, 2.58], [10.27, 4.92, 5.42], [9.14, 5.73, 7.93], [7.94, 3.16, 2.22], [2.69, 2.08, 2.22], [5.38, 7.0, 5.31]]}}, "density": {"method": "The volume that VASP's r²SCAN+rVV10 gave after the learned potential's quench.", "known_error": "It was 4% from the measured density (root mean square) in 45 oxide glasses and dense films.", "g_per_cm3": 2.56}, "thermal_conductivity": {"method": "Calculated by the harmonic theory of Allen and Feldman, in r²SCAN+rVV10 without spin, by our plane-wave PAW DFT code. That relaxed the cell's atoms again at its volume, to 0.003 eV/Å, and found its force constants by perturbation theory, at 500 eV and Γ. They were interpolated to 4×4×4 wavevectors, with the long-ranged forces of the Born charges. A mode's diffusivity sums its couplings to the others by the heat flux, and we gave that sum's delta function a Gaussian's standard deviation of 1.6 meV, which is four spacings of the lower half of the modes. The modes have Bose–Einstein statistics, and the structure is frozen at every temperature. Anharmonicity, the long free paths of sound waves, any electrons' heat and a film's interfaces are left out.", "known_error": "It usually reads low, and it failed its check on films. For about 55 bulk oxide glasses at room temperature, it gave a median 0.8 of the measured value, and 0.65 to 1.1 for eight in ten. About a quarter of those were measured as diffusivities, which we multiplied by our own heat capacities. For 19 oxide and nitride films the median was 0.8 too, but that range was 0.5 to 1.6, and it predicted the changes between one laboratory's films no better than assuming none. In–Zn and In–Ga–Zn oxides read 0.45 to 0.75, and no oxide of Hf or Zr could be checked. Other temperatures are nearly unchecked, and the cold values can be much lower still, as Si₃N₄'s was at 100 K.", "at_300_k_w_per_m_k": 0.87, "along_x_y_and_z_at_300_k_w_per_m_k": [0.791, 0.967, 0.853], "by_temperature_w_per_m_k": {"100 K": 0.43, "150 K": 0.599, "200 K": 0.718, "250 K": 0.805, "300 K": 0.87, "400 K": 0.958, "500 K": 1.01, "600 K": 1.05}}, "dielectric_response": {"method": "Perturbation theory in r²SCAN+rVV10 by our DFT code, on a shifted 2×2×2 mesh, with the ions' part from the harmonic modes at Γ. One soft mode can dominate that part in a cell.", "known_error": "These weren't themselves checked against measurements. In 356 oxide cells both constants were a median 2% above those of a method in VASP, whose static constant erred by about 25% against measured oxides. That one was 1.6 to 1.8 times too high for five of nine films with much La or Zr, and only 0.4 to 0.6 of the four highest measured constants, those of Nb₂O₅, SrTa₂O₆, LaLuO₃ and a bismuth borate.", "electronic_dielectric_constant": 2.34, "static_dielectric_constant": 4.81, "mean_born_charges_e": {"Al": 2.74, "O": -1.6, "P": 3.47}}, "run_times": ["r²SCAN+rVV10 relaxation, perturbation theory with a field and Allen–Feldman sums in our DFT code (98 atoms): 341 s on 16 vCPUs (AMD EPYC)."]}